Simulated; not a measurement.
{"formula": "V5Mo2Al2", "space_group": "P-1", "property": "magnetic ground state among collinear orders", "method": {"name": "r²SCAN", "program": "dft", "known_error": "On metals of V to Ni other than oxides and halides in our tests, it told rightly whether a magnet has a net moment or is an antiferromagnet in 82 of 96, made strong magnets' net moments 14% too large on average, and gave moments to 13 of 22 that have no magnetic order. Its competing phases and elements may have used any of our builds. Put on one zero, their energies agreed within 0.13 meV per atom in nine of ten, but about one magnetic run in fifty ended in another state."}, "notes": ["The moments are spins alone, and a site's is that within a sphere whose radius is about 0.4 of its atom's shortest bond.", "A label such as V1 counts that element's sites, in the structure's order.", "Plain r²SCAN's moments in the antiferromagnetic metals that we tested were about right where the measured ones are large, but 1 to 2 μB too high where those are about 2 μB or less. Plain r²SCAN also gives moments, small or large, to many metals that have no magnetic order."], "caution": "Some of these results are doubtful; see the notes after them.", "structure": {"cell": {"a": 2.618, "b": 6.666, "c": 7.534, "alpha": 78.64, "beta": 88.09, "gamma": 81.77}, "sites": [["V", "1a", 0, 0, 0], ["V", "2i", 0.128, 0.6665, 0.5564], ["V", "2i", 0.2174, 0.3324, 0.1087], ["Mo", "2i", 0.4339, 0.6641, 0.2218], ["Al", "2i", 0.3694, 0.9976, 0.6722]], "relaxed_in": "r²SCAN", "starting_structure": "a calculated one from the Alexandria database"}, "values": {"magnetic_order": "antiferromagnetic", "kind_of_order_is_decided_in_this_method": false, "net_moment_μB_per_formula_unit": 0.0, "site_moments_μB": {"V1": [0.21, -0.21], "V2": [0.6, -0.6], "V3": [0.18, -0.18], "Mo": [0.07, -0.07]}, "list_of_orders": [{"order": "spins opposed in all of the V2–V2 pairs at 2.62 Å and all at 2.72 Å (0.4 μB on only 2/3 of the V)", "energy_meV_per_magnetic_atom": -1.2}, {"order": "no moments", "energy_meV_per_magnetic_atom": 0}]}, "ground_state": {"method": "r²SCAN", "program": "dft", "energy_above_hull_meV_per_atom": 113}, "notes_on_the_results": {"notes": ["By their coarse meshes of k-points, the list's energies can be several meV off.", "The magnetic order is undecided, since the lowest states are too close to rank with confidence. The values are for one of them. Spins are opposed in all of the V2–V2 pairs at 2.62 Å and in all at 2.70 Å. The spins form (101) layers 0.9 to 1.5 Å apart, two up and two down. Only some starts reach its moments, and DFT often gives such a metal moments that the real one lacks, so this one's may not be real.", "This is the lowest state found from 12 collinear starts. The list's distances and energies, per magnetic atom, are from rougher runs with fewer k-points, on the structure relaxed from parallel spins. The order that ends lowest has all of V1–V1 at 2.62 Å, all of V2–V2 at 2.62 Å and all at 2.72 Å opposed. With the two compared states relaxed and with the full k-points, this state lies 2.3 meV per magnetic atom below the state without moments. The atoms that count as magnetic here are 2/5 of the V."]}}